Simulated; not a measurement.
{"formula": "CaAg3In2", "space_group": "P6_3/mmc", "property": "plasma frequency and Fermi velocity", "method": {"name": "r²SCAN", "program": "The DFT code and BoltzTraP2 26.3.1", "known_error": "In our tests on 28 metals, its plasma frequencies missed the measured ones by 13% in the median and were mostly too high, most of all in the magnets Fe and FeSn, at 1.7 and 2.6 times the measured."}, "notes": ["BoltzTraP2 interpolated the bands from 1120 irreducible k-points. The sums over the Fermi surface are at 300 K, without spin–orbit coupling. The plasma frequency is Drude's, unscreened. All electrons are taken to have one mean free path λ, which isn't calculated. Correlations that make electrons heavier are left out."], "values": {"plasma_frequency_eV": 5.8, "rms_fermi_velocity_1e5_m_per_s": 8.49, "resistivity_times_mean_free_path_1e-16_ohm_m2": 13.1, "lowest_plasma_frequency_eV": 5.49, "highest_plasma_frequency_eV": 5.96, "resistivity_times_mean_free_path_along_best_axis_1e-16_ohm_m2": 12.6, "resistivity_times_mean_free_path_along_worst_axis_1e-16_ohm_m2": 14.0}, "structure": {"cell": {"a": 4.771, "c": 13.222}, "sites": [["Ca", "2b", 0, 0, 0.25], ["Ag", "2a", 0, 0, 0], ["Ag", "4f", "1/3", "2/3", 0.1363], ["In", "4f", "1/3", "2/3", 0.5893]], "relaxed_in": "r²SCAN", "starting_structure": "a calculated one from the Alexandria database"}, "ground_state": {"method": "r²SCAN", "program": "dft", "energy_above_hull_meV_per_atom": 49, "magnetic_order": "none"}, "notes_on_the_results": {"notes": ["The plasma frequency is 5.96 eV in the ab plane and 5.49 along c, with a root mean square of 5.80. On their own k-mesh, these sums have 0.39 states per eV and atom at the Fermi level.", "The resistivity times λ is 12.6 × 10⁻¹⁶ Ω m² in the ab plane and 14.0 along c, with a harmonic mean of 13.1.", "The remaining notes are on the crystal's structure and ground state.", "Another structure of this formula, one from Alexandria in space group C2/m, lies 15 meV per atom below the crystal."]}, "run_times": {"this_property": ["r²SCAN single point with band energies (12 atoms, 192 k-points, bands at 42 k-points): 32 s on 4 vCPUs (Intel Xeon).", "r²SCAN single point with band energies, 9 runs (12 atoms, 192 k-points): from 12 s (bands at 72 k-points) to 48 s (bands at 320 k-points) on 16 vCPUs, summing to 4.6 min.", "BoltzTraP2, band interpolation and Boltzmann transport, 5 runs (12 atoms, 9 bands): from 13 s (72 irreducible k-points) to 27 s (1,120 irreducible k-points) on 4 vCPUs (AMD EPYC), summing to 93 s.", "Together these used 82 vCPU-minutes."]}}